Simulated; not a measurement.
{"formula": "Ba5LaSe6", "space_group": "C2/m", "property": "electric field gradients and quadrupole couplings", "method": {"name": "r²SCAN+rVV10", "program": "dft", "known_error": "In our tests on 74 crystals, 83 quadrupole couplings of various elements lay typically 10% from the measured ones, and within 25% four times in five, though small ones can be far off."}, "notes": ["The gradients are for atoms at rest. Vzz is the tensor's principal value of largest size. A coupling is the size of eQVzz/h, for the isotope's tabulated quadrupole moment Q (Stone, IAEA, INDC(NDS)-0833, 2021). A site's number counts its element's sites in the structure's order."], "caution": "Some of these results are doubtful; see the notes after them.", "values": {"sites": {"Ba1": {"Vzz_1e21_V_per_m2": 5.85, "asymmetry": 0.83, "isotope": "137Ba", "quadrupole_coupling_size_MHz": 33.4, "highest_NQR_line_MHz": 18.5}, "Ba2": {"Vzz_1e21_V_per_m2": -3.23, "asymmetry": 0.26, "isotope": "137Ba", "quadrupole_coupling_size_MHz": 18.4, "highest_NQR_line_MHz": 9.33}, "Ba3": {"Vzz_1e21_V_per_m2": 2.15, "asymmetry": 0.14, "isotope": "137Ba", "quadrupole_coupling_size_MHz": 12.3, "highest_NQR_line_MHz": 6.16}, "La": {"Vzz_1e21_V_per_m2": 0.27, "asymmetry": 0.48, "Vzz_axis": "at 77° to its shortest bond (to Se)", "isotope": "139La", "quadrupole_coupling_size_MHz": 1.36, "highest_NQR_line_MHz": 0.284}, "Se1": {"Vzz_1e21_V_per_m2": 2.62, "asymmetry": 0.51}, "Se2": {"Vzz_1e21_V_per_m2": 2.58, "asymmetry": 0.29}}}, "structure": {"cell": {"a": 7.967, "b": 13.777, "c": 7.953, "beta": 109.49}, "sites": [["Ba", "2a", 0, 0, 0], ["Ba", "4g", 0, 0.3299, 0], ["Ba", "4h", 0, 0.1659, 0.5], ["La", "2d", 0, 0.5, 0.5], ["Se", "4i", 0.2649, 0, 0.7416], ["Se", "8j", 0.2379, 0.3418, 0.739]], "relaxed_in": "r²SCAN+rVV10", "starting_structure": "a calculated one from the Alexandria database"}, "ground_state": {"method": "r²SCAN+rVV10", "program": "dft", "energy_above_hull_meV_per_atom": 20, "magnetic_order": "none"}, "notes_on_the_results": {"notes": ["At La, a coarser mesh of k-points changes the gradient by 24%.", "At Ba1, Ba2, Ba3, Se1 and Se2, a coarser mesh of k-points may change the gradient by up to a quarter, or by 0.04 × 10²¹ V/m² where it is small.", "Where the asymmetry is near 1, Vzz's sign and axis say little.", "The remaining notes are on the crystal's structure and ground state.", "The ground state's Fermi level lies about 0.6 eV above a gap of about 2.2 eV, with 1 electron between them for every 12 atoms."]}, "run_times": {"this_property": ["r²SCAN+rVV10 single point with electric field gradients, 2 runs (12 atoms): 23 s (240 k-points) and 36 s (8×8×8 k-mesh) on 16 vCPUs (AMD EPYC)."]}}